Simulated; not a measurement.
{"series": "Interstitial N at the Lomer edge dislocation in diamond-cubic elements", "what_changes": "the host", "about": "These values are gathered from the members' own records, and the series may have further members that aren't given here. A pair of members is compared in the methods that have both. The methods disagree on it if two put it in opposite orders, each by more than any stated margin, and it's otherwise too close to tell if one is within that margin. Signs are counted likewise. A percentage is null where the mean size is within the margin. Agreement between methods doesn't show that they're right.", "quantities": [{"quantity": "the binding energy at the best place found, with the Fermi level at mid-gap unless a note says otherwise, in eV (positive for attraction)", "methods_and_checks": ["Plane-wave PAW DFT, on periodic arrays of dislocations 1 to 4 nm apart. r²SCAN relaxed the structures, and the other methods are single points. This kind of calculation missed its small check against measurements. In Si, r²SCAN binds neutral O 44% and neutral B 90% more strongly than measured, and neutral Au 53% more weakly, though measurements average over sites. A weaker check of sites, mostly against images of nitride alloys, passed with 9 of 10: in eight cases in GaN, AlN and diamond (four from one experiment) r²SCAN puts the solute on the observed side of the core, as its size alone would, and in GaN it picks the dislocation that gathers more Al, but not the one that gathers more Mg. Binding energies in other hosts, and the charge levels, are unchecked."], "members": [{"member": "diamond", "note": "Its charge is −1 at the core and 0 in the perfect crystal. Its record lists doubts.", "r²SCAN": 7.37, "HSE06": 7.25, "dielectric-dependent r²SCAN hybrid": 7.33}, {"member": "Si", "note": "Its charge is −1 at the core and 0 in the perfect crystal. Its record lists doubts.", "r²SCAN": 1.88, "HSE06": 1.79, "dielectric-dependent r²SCAN hybrid": 1.88}, {"member": "Ge", "note": "Its charge is +1 at the core and +1 in the perfect crystal. Its Fermi level is 12% of the way up the gap. In r²SCAN the clean cell would itself take up charge at that Fermi level, so the neutral line isn't the true reference there. Its record lists other doubts."}]}]}